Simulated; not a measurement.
{"formula": "FeIn2AlO6", "space_group": "R3", "property": "band gap", "method": {"name": "HSE06, without phonons or spin–orbit coupling", "program": "dft", "known_error": "In our tests on 44 magnetic insulators of 3d metals, HSE06 missed the measured gap, mostly an edge of absorption, by 0.7 eV on average, and was usually too wide."}, "notes": ["Whether the gap is direct is judged in the zone of the magnetic cell, which is twice as large as the crystal's primitive cell and folds its bands.", "Excitations within a partly filled d shell can absorb light far below this gap.", "HSE06 with spin–orbit coupling isn't set up here for magnets.", "Spin–orbit coupling, which is left out, may change this gap.", "The remaining notes are on the crystal's structure and ground state.", "r²SCAN+U can choose the wrong magnetic order, or give one to a crystal that really has none."], "structure": {"cell": {"a": 5.222, "c": 13.735}, "sites": [["Fe", "3a", 0, 0, 0], ["In", "3a", 0, 0, 0.2173], ["In", "3a", 0, 0, 0.7218], ["Al", "3a", 0, 0, 0.5046], ["O", "9b", 0.0031, 0.3854, 0.77], ["O", "9b", 0.0255, 0.6292, 0.2655]], "relaxed_in": "r²SCAN+U (U = 2.5 eV on Fe)", "starting_structure": "a calculated one from the Alexandria database"}, "values": {"band_gap_eV": 3.82, "gap_type": "indirect", "least_direct_gap_eV": 3.85, "band_gap_with_spin_orbit_eV": null, "sizes_of_the_largest_moments_within_atomic_spheres_μB": {"Fe": 4.02, "O": 0.12}}, "ground_state": {"method": "r²SCAN+U", "program": "dft", "energy_above_hull_meV_per_atom": 60, "band_gap_eV": 2.8, "magnetic_order": "antiferromagnetic"}, "run_times": {"this_property": ["HSE06 single point with band energies (20 atoms, 32 k-points, bands at 2 k-points, spin-polarised): 66 s on 16 vCPUs (AMD EPYC)."]}}